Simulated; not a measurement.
{"formula": "NaAuF5", "space_group": "P-1", "property": "effective masses", "method": {"name": "r²SCAN without spin–orbit coupling or phonons, as the bare bands' conductivity masses, averaged over each edge's carriers at 300 K", "program": "The DFT code and BoltzTraP2 26.3.1"}, "notes": ["A carrier's mass is the harmonic mean over directions.", "The distance to the next band is the least at one k-point, among the states within 0.1 eV of the edge.", "A density-of-states mass gives the effective density of states at 300 K, and can lie under the conductivity mass where a band isn't parabolic.", "Spin–orbit coupling on its heavy atoms can change the masses markedly.", "Values are capped at 50 mₑ. A heavier mass is only rough, and the interpolation's noise can make it far too light.", "Coordinates of k are in the reciprocal axes of the conventional cell.", "The remaining notes are on the crystal's structure and ground state.", "In our tests on compounds of Rh, Ir, Pd, Pt or Au with oxygen or a halogen, the gap in r²SCAN was typically 30 to 50% narrower than HSE06's, which may itself be too wide.", "With spin–orbit coupling a gap in r²SCAN is usually too narrow, so it needn't be nearer the real one than the gap without."], "caution": "Some of these results are doubtful; see the notes after them.", "values": {"electron_mass_mₑ": 14, "electron_masses_by_direction_mₑ": {"at 2° from [101]": 6.0, "at 11° from [1−10]": 29, "at 19° from [11−1]": "over 50"}, "electron_density_of_states_mass_mₑ": 13, "effective_density_of_conduction_states_at_300_K_per_cm3": 1.1e+21, "conduction_bottom_at": "zone-boundary point k = (0.5, 0.5, 0)", "distance_to_the_next_conduction_band_eV": 0.05, "hole_mass_mₑ": 28, "hole_masses_by_direction_mₑ": {"at 4° from b": 11, "at 5° from the normal to the bc plane": "over 50", "normal to the ab plane": "over 50"}, "hole_density_of_states_mass_mₑ": 22, "effective_density_of_valence_states_at_300_K_per_cm3": 2.6e+21, "valence_top_at": "zone-boundary point k = (0, 0.5, 0)", "distance_to_the_next_valence_band_eV": 0.01}, "structure": {"cell": {"a": 4.736, "b": 5.206, "c": 8.412, "alpha": 80.4, "beta": 89.01, "gamma": 77.99}, "sites": [["Na", "2i", 0.0322, 0.5254, 0.7139], ["Au", "1a", 0, 0, 0], ["Au", "1f", 0.5, 0, 0.5], ["F", "2i", 0.1404, 0.0808, 0.1936], ["F", "2i", 0.1285, 0.2195, 0.5353], ["F", "2i", 0.2204, 0.6438, 0.0496], ["F", "2i", 0.2928, 0.1361, 0.8744], ["F", "2i", 0.4407, 0.6909, 0.6485]], "relaxed_in": "r²SCAN", "starting_structure": "a calculated one from the Alexandria database"}, "ground_state": {"method": "r²SCAN", "program": "dft", "energy_above_hull_meV_per_atom": 23, "magnetic_order": "none"}, "notes_on_the_results": {"notes": ["Electrons, whose edge lies at the zone-boundary point k = (0.5, 0.5, 0): 5.98 mₑ at 2° from [101], 28.8 at 11° from [1−10] and 63 at 19° from [11−1], with a harmonic mean of 13.8. Their density-of-states mass, with all bands and valleys, is 12.7 mₑ. At the edge's own wavevector, the next band lies 0.11 eV higher. Among the states within 0.1 eV of the edge, that vertical distance falls to about 0.05 eV.", "Holes, whose edge lies at the zone-boundary point k = (0, 0.5, 0): 10.9 mₑ at 4° from b, 77 at 5° from the normal to the bc plane and 1400 normal to the ab plane, with a harmonic mean of 28.5. Their density-of-states mass, with all bands and valleys, is 22.2 mₑ. At the edge's own wavevector, the next band lies 0.08 eV lower. Among the states within 0.1 eV of the edge, that vertical distance falls to about 0.01 eV."], "on_the_method": {"known_error": "We have no test on bands as narrow as its electrons' and holes', whose masses depend strongly on the functional, and whose real carriers often hop as small polarons."}}, "run_times": {"this_property": ["r²SCAN single point with band energies, 4 runs (14 atoms, 60 k-points): from 10 s (bands at 141 k-points) to 17 s (bands at 320 k-points) on 16 vCPUs (Intel Xeon), summing to 55 s.", "BoltzTraP2, band interpolation and Boltzmann transport (14 atoms, 5 bands, 403 irreducible k-points): 4 s on 4 vCPUs (Intel Xeon).", "Together these used 15 vCPU-minutes."]}}